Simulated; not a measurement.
{"formula": "Y3Al5O12", "space_group": "Ia-3d", "property": "a dopant's or impurity's charge states, levels and formation energy", "of": {"defect": "In on Al's site", "site": ["Al", "16a", 0, 0, 0]}, "series": ["Guests on Al's site in Y3Al5O12 (Ia-3d)", "In on Al's site in different crystals"], "results": {"r²SCAN": {"method": {"name": "r²SCAN supercell at one k-point, searched from several starting structures in PBEsol, corrected for its size, and set against HSE06's band edges, with the energies of the states that are stable or nearly so from a larger supercell of 160 atoms", "program": "VASP 6.6.1 for the supercells and the alignment of the band edges, and our DFT code for the host's permittivities, gap in HSE06 and competing phases, with our own scripts for the search, the relaxations and the size correction", "known_error": "As it's run here, against 16 measured levels of s and p elements on a site (12 in Si or Ge), this method was 0.09 eV off on average, or 7% of the gap (34% at worst), where guessing mid-gap is 31% off. That passed our mark. It gave no value for 2 more. The tests of the method as it's run here weren't blind: the calculation, and our rules for which values count, were refined after results on those cases had been seen, though nothing was fitted to them. Formation energies were checked only for 8 interstitial 3d metals in Si, and were 0.43 eV (16%) from measured ones on average, and mostly too low.", "formation_energies": "They are VASP's, all lowered by 0.14 eV, which is our DFT code's difference from it on single points at a charge of 0, each with its own elements. That is because VASP's PAW files here are lighter."}, "values": {"host_band_gap_in_HSE06_eV": 6.25, "stable_charges": [0], "transition_levels": [], "formation_energy_with_fermi_level_at_valence_band_top_eV": {"0": 0.42}, "formation_energy_with_fermi_level_in_mid_gap_eV": 0.42, "growth_for_these_energies": {"favours_the_defect": "most", "chemical_potentials_from_elements_at_0_K_eV": {"In": -2.98, "Al": -6.85}, "in_equilibrium_with": ["solid In₂O₃ from the Materials Project", "solid YAlO₃ from the Materials Project"]}}, "bader_charges": {"method": "Bader's partition of r²SCAN's density in our DFT code, on VASP's structures and spins, in units of e. They are usually much smaller than formal charges.", "by_the_cell's_charge": {"0": {"guest": 2.0, "atom_that_it_replaces": 2.61, "nearest_neighbours": [{"element": "O", "count": 6, "mean_charge": -1.54, "in_the_perfect_crystal": -1.64}]}}}, "second_code": {"method": "Our DFT code repeated the stable states in r²SCAN as single points on VASP's structures and spins, with its own PAW files and its own energies of the elements. It then searched each for a lower electronic state, with the spin free and the atoms held. The structures, the band edges, any change in a larger supercell and any hydrogen-like estimate are taken from the first calculation, so those aren't checked. For a localised carrier only the closed shell at its structure was repeated, since its energy is taken from that.", "formation_energy_from_the_elements_in_mid_gap": {"VASP_eV": 4.42, "dft_eV": 4.28, "difference_as_percent": -3.2}, "search_by_charge": {"0": "It found no state more than 0.05 eV lower."}}}, "HSE06": {"method": {"name": "HSE06 supercell at one k-point, with the atoms relaxed from where r²SCAN left them after a search in PBEsol, and corrected for its size, with r²SCAN's changes of energy in a larger supercell of 160 atoms", "program": "Our DFT code, after the semilocal runs in VASP 6.6.1, with our own scripts for the search, the relaxations and the size correction", "known_error": "As it's run here, against 18 measured levels of s and p elements on a site (13 in Si or Ge), this method was 0.08 eV off on average, or 9% of the gap (36% at worst), and mostly too high, where guessing mid-gap is 32% off. That passed our mark. The tests of the method as it's run here weren't blind: the calculation, and our rules for which values count, were refined after results on those cases had been seen, though nothing was fitted to them."}, "values": {"host_band_gap_eV": 6.28, "stable_charges": null, "transition_levels": [{"charges": "+1/0", "above_valence_band_eV": null, "below_conduction_band_eV": null}]}}, "DD-RSH-CAM": {"method": {"name": "DD-RSH-CAM supercell at one k-point, with the atoms relaxed from where r²SCAN left them after a search in PBEsol, and corrected for its size, with r²SCAN's changes of energy in a larger supercell of 160 atoms", "program": "Our DFT code, after the semilocal runs in VASP 6.6.1, with our own scripts for the search, the relaxations and the size correction", "known_error": "As it's run here, against 16 measured levels of s and p elements on a site (13 in Si or Ge), this method was 0.10 eV off on average, or 10% of the gap (42% at worst), and mostly too high, where guessing mid-gap is 31% off. That passed our mark. It gave no value for 2 more. The tests of the method as it's run here weren't blind: the calculation, and our rules for which values count, were refined after results on those cases had been seen, though nothing was fitted to them."}, "values": {"host_band_gap_eV": 8.08, "stable_charges": null, "transition_levels": [{"charges": "+1/0", "above_valence_band_eV": null, "below_conduction_band_eV": null}]}}}, "agreement": "This defect has settled charges or levels only in r²SCAN, so no other functional confirms them.", "formation_energy_from_the_elements_in_mid_gap": {"about": "The guest comes from its element at 0 K, and any atom that it replaces returns to its own, so no compound limits their chemical potentials. The Fermi level is in the middle of HSE06's gap, and each method has its own lowest charge there. The elements have r²SCAN's structures and magnetic orders in each method, but for weak moments and moves worth under 0.05 eV, and any change that r²SCAN found in a larger supercell is added in each. Unless it's noted otherwise, the r²SCAN and rev-vdW-DF2 values are VASP's, shifted by our DFT code's difference from it on single points in r²SCAN. The HSE06 value comes from the same code and supercells as its levels, with no dispersion forces. The rev-vdW-DF2 value comes from single points in VASP on r²SCAN's structures and spins, at each charge within 0.5 eV of the lowest in r²SCAN. HSE06's and rev-vdW-DF2's formation energies haven't been checked against measurements.", "r²SCAN": {"program": "VASP, shifted towards our DFT code", "charge": 0, "energy_eV": 4.28}, "HSE06": {"program": "our DFT code", "charge": 0, "energy_eV": 4.39, "by_charge_with_fermi_level_at_valence_band_top_eV": {"0": 4.39}}, "rev-vdW-DF2": {"program": "VASP, shifted towards our DFT code", "charge": 0, "energy_eV": 4.53}, "agreement": {"on_the_sign": "they agree", "spread_eV": 0.25, "spread_as_percent_of_the_mean_size": 6}}, "explaining_quantities": {"about": "These are for the first supercell, and the charges that came out stable, except those whose energy is only an estimate. Each functional relaxes from the last one's structure, and stops once it's predicted to gain under 8 meV more (16 in r²SCAN, after its first step), so distances may be a few hundredths of an Å off its own minimum, or still the last one's. One k-point can split bonds that should be equal, by as much as 6% for a soft centre in a narrow gap, and so a splitting of that size doesn't show a real distortion. A guest's move off its site may be false too. Orbitals are Kohn–Sham ones at the supercell's one k-point, which misses the band edges, and count from that functional's own valence-band top with no correction for the cell's charge, so they aren't transition levels. The nearest atoms needn't all be bonded.", "host_band_edges_on_r²SCAN's_structure_with_the_mean_potentials_aligned": {"r²SCAN": {"valence_band_top_eV": 0.0, "conduction_band_bottom_eV": 5.12}, "HSE06": {"valence_band_top_eV": -0.83, "conduction_band_bottom_eV": 5.42}}, "host_static_permittivity_in_r²SCAN_principal_values": [11.2, 11.2, 11.2], "r²SCAN": {"moments_and_shares": "within VASP's atomic spheres", "nearest_atoms_of_the_replaced_atom_Å": {"O": [1.92, 1.92, 1.92, 1.92, 1.92, 1.92]}, "by_charge": {"+1": {"is_settled": false, "nearest_atoms_Å": {"O": [2.11, 2.12, 2.12, 2.12, 2.12, 2.18]}, "guest_off_its_site_Å": 0.04, "largest_move_of_a_host_atom_Å": 0.33, "percent_of_the_trapped_carrier_on_the_guest": 0}, "0": {"nearest_atoms_Å": {"O": [2.12, 2.12, 2.12, 2.12, 2.12, 2.12]}, "guest_off_its_site_Å": 0.0, "largest_move_of_a_host_atom_Å": 0.21, "the_cell's_moment_μB": 0, "highest_filled_orbital": {"eV": -0.06, "percent_on_the_guest": 3}, "lowest_empty_orbital": {"eV": 5.35, "percent_on_the_guest": 0}}}}, "HSE06": {"moments_and_shares": "Hirshfeld's and Voronoi's, in our DFT code", "nearest_atoms_of_the_replaced_atom_Å": {"O": [1.93, 1.93, 1.92, 1.93, 1.93, 1.93]}, "by_charge": {"+1": {"is_settled": false, "nearest_atoms_Å": {"O": [2.1, 2.11, 2.1, 2.11, 2.11, 2.17]}, "guest_off_its_site_Å": 0.04, "largest_move_of_a_host_atom_Å": 0.33, "the_cell's_moment_μB": 1, "moment_on_the_guest_μB": 0.0, "highest_filled_orbital": {"eV": -0.1, "percent_on_the_guest": 1}, "lowest_empty_orbital": {"eV": 1.45, "percent_on_the_guest": 0}}, "0": {"is_settled": false, "nearest_atoms_Å": {"O": [2.11, 2.11, 2.11, 2.11, 2.11, 2.11]}, "guest_off_its_site_Å": 0.0, "largest_move_of_a_host_atom_Å": 0.2, "the_cell's_moment_μB": 0, "highest_filled_orbital": {"eV": -0.06, "percent_on_the_guest": 2}, "lowest_empty_orbital": {"eV": 6.53, "percent_on_the_guest": 0}}}}, "DD-RSH-CAM": {"moments_and_shares": "Hirshfeld's and Voronoi's, in our DFT code", "nearest_atoms_of_the_replaced_atom_Å": {"O": [1.92, 1.92, 1.92, 1.92, 1.92, 1.92]}, "by_charge": {"+2": {"is_settled": false, "nearest_atoms_Å": {"O": [2.0, 2.02, 2.08, 2.1, 2.15, 2.27]}, "guest_off_its_site_Å": 0.34, "largest_move_of_a_host_atom_Å": 1.02, "the_cell's_moment_μB": 0, "highest_filled_orbital": {"eV": -0.15, "percent_on_the_guest": 0}, "lowest_empty_orbital": {"eV": 7.34, "percent_on_the_guest": 1}}, "+1": {"is_settled": false, "nearest_atoms_Å": {"O": [2.11, 2.11, 2.11, 2.11, 2.12, 2.13]}, "guest_off_its_site_Å": 0.02, "largest_move_of_a_host_atom_Å": 0.25, "the_cell's_moment_μB": 1, "moment_on_the_guest_μB": 0.0, "highest_filled_orbital": {"eV": -0.08, "percent_on_the_guest": 2}, "lowest_empty_orbital": {"eV": 3.99, "percent_on_the_guest": 0}}, "0": {"is_settled": false, "nearest_atoms_Å": {"O": [2.11, 2.11, 2.11, 2.11, 2.11, 2.11]}, "guest_off_its_site_Å": 0.0, "largest_move_of_a_host_atom_Å": 0.2, "the_cell's_moment_μB": 0, "highest_filled_orbital": {"eV": -0.05, "percent_on_the_guest": 2}, "lowest_empty_orbital": {"eV": 8.34, "percent_on_the_guest": 0}}}}}, "structure": {"host": {"relaxed_in": "r²SCAN", "relaxed_by": "our DFT code", "cell": {"a": 12.01}, "sites": [["Y", "24c", 0.125, 0, 0.25], ["Al", "16a", 0, 0, 0], ["Al", "24d", 0.375, 0, 0.25], ["O", "96h", 0.0307, 0.0504, 0.649]], "starting_structure": "a measured one from the Crystallography Open Database"}, "defect_in_r²SCAN": {"supercell_vectors_Å": [[6.005, 6.005, -6.005], [6.005, 6.005, 6.005], [6.005, -6.005, -6.005]], "the_16_nearest_atoms_from_the_guest_by_charge_Å": {"+1, not settled": [["O", 1.96, -0.33, 0.73], ["O", -0.39, 0.75, 1.94], ["O", -0.74, -1.96, 0.32], ["O", -1.93, 0.38, -0.79], ["O", 0.71, 1.95, -0.42], ["O", 0.55, -0.84, -1.93], ["Y", 1.5, 0.07, 3.04], ["Al", 0.0, -3.06, 1.47], ["Y", 0.02, 3.07, 1.48], ["Al", 3.09, -1.43, 0.02], ["Y", -3.07, -1.5, -0.06], ["Al", -3.06, 1.52, -0.08], ["Al", -1.53, 0.05, 3.07], ["Y", 3.06, 1.55, -0.01], ["Y", -1.53, -0.01, -3.08], ["Al", 0.0, 3.09, -1.56]], "0": [["O", 0.37, -0.72, -1.95], ["O", -0.37, 0.72, 1.95], ["O", -1.95, 0.37, -0.72], ["O", -0.72, -1.95, 0.37], ["O", 1.96, -0.37, 0.72], ["O", 0.72, 1.96, -0.37], ["Y", 1.51, 0.03, 3.05], ["Y", -1.52, -0.03, -3.06], ["Y", -3.06, -1.52, -0.03], ["Y", -0.02, -3.06, -1.52], ["Y", 3.06, 1.52, 0.03], ["Y", 0.03, 3.06, 1.52], ["Al", -1.52, 0.01, 3.07], ["Al", 1.52, -0.01, -3.08], ["Al", 3.08, -1.52, 0.01], ["Al", -3.08, 1.52, -0.01]]}}}, "notes": {"on all the methods": ["Charges from +2 to −2 were calculated, in a supercell of 80 atoms whose images lie 10.4 Å apart. There, at one mean-value k-point, away from Γ, VASP relaxed 44 defect structures with PBEsol, and then, with r²SCAN, the best at each charge that the defect held. A relaxation stops, often at its first step in the second functional, once it is predicted to gain under 4 meV more in the first or 8 meV in the second (16 after its first step), and that gain is counted. One that runs out of steps may have up to 50 meV left. The size correction (after Kumagai and Oba) uses a static permittivity of 11.2. Of the structures in PBEsol, 4 began from random distortions on the reported site, at a charge of 0. Where PBEsol left other forms near the best there, the lowest few were relaxed in r²SCAN too. That stage found no clearly lower state that is counted. Each of two sites of Al had its own search through the charges. The numbers here are for the site Al1, on which the defect costs least in r²SCAN, to within 0.1 eV, in mid-gap.", "The levels on the other site are only for information, and are from r²SCAN's energies in the first supercell, counted from HSE06's valence-band top. On Al2 it costs 0.67 eV more in mid-gap, and has (+1/0) at 0.84 eV.", "An electron that might trap itself beside it wasn't sought.", "Only the nearest neighbours are listed, so longer bonds may be left out.", "An element's sites are numbered in the order in which the structure lists them.", "Every value leaves out spin–orbit coupling, which in r²SCAN hardly changes the host's gap.", "The host was relaxed with its symmetry kept. On a coarser k-mesh that both codes took, VASP's gap with the supercell's PAW files differs from our DFT code's in HSE06 by +0.012 eV (+0.2%).", "DD-RSH-CAM's share of exact exchange comes from the electronic permittivity in r²SCAN, and wasn't made self-consistent. Fitted to the screening in the random-phase approximation on r²SCAN's bands, its inverse range is 1.45 Å⁻¹.", "The search can still miss a lower structure. In 91 settled defects of a random sample, twelve further random starting structures at each charge that they held lowered the least energy at some Fermi level by over 0.1 eV in 11, in r²SCAN's first supercell. The median of those falls was 0.4 eV (17% of the gap), and the largest 1.9 eV. Counting unstable charges too, 27 of 424 states fell by over 0.1 eV. This record's values include no such further random structures.", "To scale any error here, 0.1 eV is 1.6% of this crystal's gap in HSE06. The tests and other runs of ours that the methods' notes cite mostly used earlier builds of the programs."], "on r²SCAN": ["Aligned by the mean electrostatic potential, HSE06's valence-band top lies 0.83 eV below r²SCAN's, and its conduction-band bottom 0.31 eV above r²SCAN's, whose gap is 5.12 eV with the supercell's settings. Unless it is said below, a deep level stays put while those edges move, so its depth changes by that edge's shift.", "With r²SCAN, VASP also relaxed the states that are stable or nearly so in a larger supercell, of 160 atoms whose images lie 12.0 Å apart, and corrected them likewise. That changed their energies by −0.02 eV at +1 with the hole trapped and −0.03 eV at 0. The results include those changes, while the structures and the relaxation that follows a capture are the first cell's. Any other charge takes the change of the nearest one that was repeated without a trapped carrier. Counting from the valence-band top, the first cell alone gave (+1/0) at 0.73 eV. Not all of that is settled.", "At a charge of 0, it has 6 O at 2.12 Å, where Al had 6 O at 1.92 Å. At a charge of +1 the defect has the localised hole. It is shared by two O, which close from 2.88 to 2.48 Å and hold 57% and 24% of its orbital.", "The following capture's numbers are only for information, and aren't settled, since the energy of one of its two charges isn't. At a charge of +1 the defect can capture an electron from the conduction-band bottom, which frees 5.54 eV. The atoms then move, by 2.3 amu^½ Å in mass-weighted distance, and give 1.39 eV to phonons, so the emission peaks at 4.15 eV. Of that relaxation, 0.39 eV is the correction for the cell's size, mostly for the ions' polarisation beyond it. The motion and its forces are only those within the cell. By the forces that set off that motion, the phonons' mean energy is 62 meV, and so the Huang–Rhys factor is 23. That makes the band 0.69 eV wide at half its height in the cold, and 0.76 eV at 300 K. The two states' parabolas cross 3.1 eV up, which is the classical barrier to capture without light. Any error in HSE06's gap passes into these energies.", "A hole traps itself beside it by 0.72 eV, and in the perfect crystal by 0.66 eV, so the defect hardly binds it, and the energy and levels at a charge of +1 aren't counted.", "These numbers aren't settled, and are only for information. With the Fermi level at the valence-band top, the formation energy came out at 0.71 eV at a charge of +2 and −0.30 eV at +1. A localised carrier's energy is from an orbital of the distorted cell without it, and moves with its band edge from r²SCAN to HSE06. Counted from the valence-band top, the runs put the level (+1/0) at 0.72 eV.", "O₂ is taken as no richer than at 1000 K and 1 bar, and all else is at 0 K.", "HSE06 often makes so wide a gap too narrow, by a few tenths of an eV or, in the widest, by over 2 eV, so levels may lie further from one edge or both than is given, and one just inside the true gap may be missed. The edges' error also passes into the formation energies of charged states, and of those with a shallow or localised carrier.", "The chemical potentials rest on energies at 0 K in r²SCAN, by our DFT code, of the elements, the host and any competing phases, each relaxed within its symmetry and searched for lower magnetic states in small cells. Those phases were picked from lists of known and predicted crystals by earlier calculations and learned potentials' estimates, so one may have been missed. Unmeasured cells that seem to be only the host with a little of the guest weren't counted.", "The formation energy depends only on the difference between the two chemical potentials, and other pairs may give the same."], "on HSE06": ["Our DFT code then relaxed the perfect cell and three of the defect's structures in HSE06, on the same lattice. The perfect cell's atoms moved by up to 0.01 Å, which gained 0.02 eV, and the defect's structures were given the same moves beforehand. The valence-band top and the gap of 6.28 eV are HSE06's by our DFT code for the crystal's own cell, whose atoms were relaxed likewise, but on a k-mesh and with its symmetry kept. That widened the gap by 0.03 eV.", "The study in r²SCAN has these doubts. A hole traps itself beside it by 0.72 eV, and in the perfect crystal by 0.66 eV, so the defect hardly binds it, and the energy and levels at a charge of +1 aren't counted. The hybrid started only from its structures, so a level beside a charge of +1 isn't settled here either.", "At each structure's end our DFT code searched for a lower electronic state, with the net spin free. The atoms were held in that search, so it can miss a state that is lower only once they have moved. For the states that count it found none more than 0.03 eV lower.", "With r²SCAN, VASP also relaxed the states that are stable or nearly so in a larger supercell, of 160 atoms whose images lie 12.0 Å apart, and corrected them likewise. That changed their energies by −0.02 eV at +1 and −0.03 eV at 0. HSE06 wasn't run in that cell, and its energies at those charges are given the same changes. Any other charge takes the change of the nearest one that was repeated without a trapped carrier. Where its own hole is spread and not trapped, that state takes the change of the one without it.", "As the Fermi level rises through the gap, the defect's charge seems to go from +1 to 0. (+1/0) isn't settled, and came out 0.15 eV above the valence-band top and 6.13 eV below the conduction-band bottom. No negative state was found to be stable in the gap.", "Counting from the valence-band top, the study from r²SCAN's energies, in HSE06's gap of 6.25 eV on r²SCAN's structure, has (+1/0) at 0.72 eV. That study's energy at a charge of +1 isn't plain r²SCAN's, whose self-interaction tends to spread a carrier. The trapped hole's energy is taken from its orbital, as calculated in the same structure without that carrier. Not all of that study's levels are settled.", "At a charge of 0, it has 6 O at 2.11 Å, where Al had 6 O at 1.93 Å. At a charge of +1, with one unpaired electron and 85% of the atoms' spin on two O, it has 6 O at 2.10 to 2.17 Å, where Al had 6 O at 1.93 Å.", "At a charge of +2 it can rearrange, but the best such structure that was found misses being stable by 0.24 eV where it comes nearest: it has 6 O at 2.01 to 2.29 Å, where Al had 6 O at 1.93 Å, and lies 0.3 Å off the site, and one O atom has moved 1.0 Å off its site, and two O have formed a bond of 1.47 Å.", "The defect's own relaxation in HSE06 gained 0.04 eV at +2, 0.01 eV at +1 and 0.01 eV at 0. With self-interaction taken out, the study in r²SCAN traps a hole 0.72 eV from the valence-band top, at a charge of +1. Methods can differ by half an eV or more on such a carrier, even on one structure.", "The following capture's numbers are only for information, and aren't settled, since its level isn't. At a charge of +1 the defect can capture an electron from the conduction-band bottom, which frees 6.13 eV. The atoms then move, by 2.3 amu^½ Å in mass-weighted distance, and give 1.49 eV to phonons, so the emission peaks at 4.64 eV. Of that relaxation, 0.37 eV is the correction for the cell's size, mostly for the ions' polarisation beyond it. The motion and its forces are only those within the cell. By the forces that set off that motion, the phonons' mean energy is 62 meV, and so the Huang–Rhys factor is 24. That makes the band 0.72 eV wide at half its height in the cold, and 0.79 eV at 300 K. The two states' parabolas cross 3.6 eV up, which is the classical barrier to capture without light. Any error in HSE06's gap passes into these energies.", "HSE06 often makes so wide a gap too narrow, by a few tenths of an eV or, in the widest, by over 2 eV, so levels may lie further from one edge or both than is given, and one just inside the true gap may be missed.", "The search can miss holes that are trapped on separate anions, and the hybrid was given a further start for them only where its notes say so, on one choice of atoms. So a state with several holes may lie lower than any here, by some tenths of an eV or more, which would move or add levels on the valence band's side."], "on DD-RSH-CAM": ["Our DFT code then relaxed the perfect cell and three of the defect's structures in DD-RSH-CAM, on the same lattice. The perfect cell's atoms moved by up to 0.02 Å, which gained 0.08 eV, and the defect's structures were given the same moves beforehand. The valence-band top and the gap of 8.08 eV are DD-RSH-CAM's by our DFT code for the crystal's own cell, whose atoms were relaxed likewise, but on a k-mesh and with its symmetry kept. That widened the gap by 0.01 eV. DD-RSH-CAM's share of exact exchange falls from 100% at short range to 29% at long range, which is the inverse of the crystal's electronic permittivity, and is half way between at 0.3 Å.", "The study in r²SCAN has these doubts. A hole traps itself beside it by 0.72 eV, and in the perfect crystal by 0.66 eV, so the defect hardly binds it, and the energy and levels at a charge of +1 aren't counted. The hybrid started only from its structures, so a level beside a charge of +1 isn't settled here either.", "At a charge of +2, some of the holes are in a bond between the host's own O atoms. In DD-RSH-CAM the lowest such bond that we found in the perfect crystal, calculated likewise, has its own level (+2/0) 1.56 eV above the valence-band top. The defect's state in DD-RSH-CAM lies 0.87 eV higher than it would with such holes in such bonds far away (by that bond's energy in the first supercell), so they are taken as the host's, and that method counts no charge from +2 up. Whether a charge more positive than +1 is stable isn't known.", "At each structure's end our DFT code searched for a lower electronic state, with the net spin free. The atoms were held in that search, so it can miss a state that is lower only once they have moved. For the states that count it found none more than 0.03 eV lower.", "With r²SCAN, VASP also relaxed the states that are stable or nearly so in a larger supercell, of 160 atoms whose images lie 12.0 Å apart, and corrected them likewise. That changed their energies by −0.02 eV at +1 and −0.03 eV at 0. DD-RSH-CAM wasn't run in that cell, and its energies at those charges are given the same changes. Any other charge takes the change of the nearest one that was repeated without a trapped carrier. Where its own hole is spread and not trapped, that state takes the change of the one without it.", "As the Fermi level rises through the gap, the defect's charge seems to go from +2 to +1, then 0. (+2/+1) isn't settled, and came out 0.85 eV above the valence-band top and 7.23 eV below the conduction-band bottom. (+1/0) isn't settled, and came out 1.46 eV above the valence-band top and 6.62 eV below the conduction-band bottom. No negative state was found to be stable in the gap.", "Counting from the valence-band top, the study from r²SCAN's energies, in HSE06's gap of 6.3 eV, has (+1/0) at 0.72 eV. That puts (+1/0) 5.54 eV below HSE06's conduction-band bottom. That study's energy at a charge of +1 isn't plain r²SCAN's, whose self-interaction tends to spread a carrier. The trapped hole's energy is taken from its orbital, as calculated in the same structure without that carrier. Not all of that study's levels are settled.", "At a charge of 0, it has 6 O at 2.11 Å, where Al had 6 O at 1.92 Å. At a charge of +1, with one unpaired electron and 81% of the atoms' spin on one O, it has 6 O at 2.12 Å, where Al had 6 O at 1.92 Å. At a charge of +2, it has 6 O at 2.00 to 2.27 Å, where Al had 6 O at 1.92 Å, and lies 0.3 Å off the site, and one O atom has moved 1.0 Å off its site, and two O have formed a bond of 1.45 Å.", "The defect's own relaxation in DD-RSH-CAM gained 0.10 eV at +2, 0.14 eV at +1 and 0.01 eV at 0. With self-interaction taken out, the study in r²SCAN traps a hole 0.72 eV from the valence-band top, at a charge of +1. Methods can differ by half an eV or more on such a carrier, even on one structure.", "The following capture's numbers are only for information, and aren't settled, since its level isn't. At a charge of +1 the defect can capture an electron from the conduction-band bottom, which frees 6.62 eV. The atoms then move, by 2.5 amu^½ Å in mass-weighted distance, and give 1.63 eV to phonons, so the emission peaks at 4.99 eV. Of that relaxation, 0.37 eV is the correction for the cell's size, mostly for the ions' polarisation beyond it. The motion and its forces are only those within the cell. By the forces that set off that motion, the phonons' mean energy is 65 meV, and so the Huang–Rhys factor is 25. That makes the band 0.76 eV wide at half its height in the cold, and 0.83 eV at 300 K. The two states' parabolas cross 3.8 eV up, which is the classical barrier to capture without light. Any error in DD-RSH-CAM's gap passes into these energies.", "In our tests on oxides of Zn, Cd or main-group metals, DD-RSH-CAM's gap was usually wider than the measured one, in nine of them by 0.7 eV on average. So this gap may be too wide, and levels may lie nearer one edge or both than is given.", "The search can miss holes that are trapped on separate anions, and the hybrid was given a further start for them only where its notes say so, on one choice of atoms. So a state with several holes may lie lower than any here, by some tenths of an eV or more, which would move or add levels on the valence band's side.", "This In has no valence electron left to give once the defect's charge is 0, so at +2 the further holes are on the host's atoms."]}, "run_times": ["HSE06 single point, with a search for lower states, in our DFT code, 2 runs (80 atoms): 205 to 216 s each on 8 vCPUs (AMD EPYC, Intel Xeon).", "HSE06 relaxation, with a search for lower states, in our DFT code, 4 runs (80 atoms): 130 to 1,526 s each on 8 vCPUs (AMD EPYC, Intel Xeon).", "HSE06 band edges of the host in our DFT code (80 atoms): 66 s on 16 vCPUs (AMD EPYC).", "HSE06 relaxation of the host's own cell in our DFT code (80 atoms): 94 s on 8 vCPUs (AMD EPYC).", "HSE06 band edges of the host in our DFT code (80 atoms): 434 s on 8 vCPUs (Intel Xeon).", "DD-RSH-CAM single point, with a search for lower states, in our DFT code, 2 runs (80 atoms): 325 to 402 s each on 8 vCPUs (AMD EPYC, Intel Xeon).", "DD-RSH-CAM relaxation, with a search for lower states, in our DFT code, 4 runs (80 atoms): 237 to 3,137 s each on 8 vCPUs (AMD EPYC, Intel Xeon).", "DD-RSH-CAM band edges of the host in our DFT code (80 atoms): 80 s on 16 vCPUs (AMD EPYC).", "DD-RSH-CAM relaxation of the host's own cell in our DFT code (80 atoms): 570 s on 8 vCPUs (Intel Xeon).", "DD-RSH-CAM band edges of the host in our DFT code (80 atoms): 540 s on 8 vCPUs (Intel Xeon).", "HSE06 single point of a reference in our DFT code, 2 runs (1 atoms): 11 to 26 s each on 8 vCPUs (AMD EPYC).", "r²SCAN single point, with a search for lower states, in our DFT code, 3 runs (80 atoms): 51 to 69 s each on 8 vCPUs (Intel Xeon).", "r²SCAN single point of a reference in our DFT code, 2 runs (1 atoms): 3 to 4 s each on 8 vCPUs (AMD EPYC)."]}